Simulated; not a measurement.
{"film": "amorphous InGaZnO₄ (cooled at 270 K/ps)", "defect": "an oxygen vacancy", "method": "Plane-wave PAW DFT in VASP 6.6.1, with the potentials In_d, Ga_d_GW, Zn, O and H, at 450 eV, in a periodic amorphous cell of about 72 metal atoms, made self-consistent at the one k-point (¼, ¼, ¼). Each run begins with a rough one in PBEsol, which in a charged cell gives a BRMIX warning, as it starts from neutral atoms. Every run is a single point at a structure that r²SCAN relaxed in our DFT code, in a cell that a learned potential had quenched. A defect's structure is a minimum from a search about one site. It needn't be the lowest there, nor its charge the stable one. The cell has one defect for about 100 O, and a uniform background cancels any charge. Its O are matched to the perfect film's by the least movement, which also names any vacant site, and a distance from the defect is from the nearest of that site and its H. The O K edge is the absorption of X-rays by one O's 1s electron, in the dipole approximation, as the mean of three polarisations. The cell is made self-consistent, without spin, with a whole 1s electron or half of one taken from that O and from the cell, in the meta-GGA r²SCAN or LAK. With that density held, the empty levels are found at four special k-points. A line's energy is its level, plus the cost in total energy of the whole hole in the same functional, plus one constant for each method, which puts crystalline ZnO's highest peak at 537.6 eV, the median of seven published spectra, which span 1.1 eV. Lines are Gaussians, 1 eV wide at half height, and there are no vibrations or excitations of a second electron. Everything is for 528 to 548 eV. The edge is where the cross-section first reaches 0.25 Mb, the mean energy is weighted by it, and a peak is a maximum that stands out by 3% of the highest. An initial-state shift is the depth of r²SCAN's 1s level with no hole, less the mean in the perfect cell. For that, the levels of the half of the atoms that lie furthest from the defect are aligned with the perfect cell's. The O is the hydroxyl's, or at a vacancy the one within 4 Å whose level the vacancy changes most, up or down. It's compared with the O at the same site of the perfect film. A film's spectrum would be the mean over all its O. The initial-state shifts aren't corrected for the charged defect's periodic images or background. In, Ga and Zn count as bonded to O within 2.65, 2.35 and 2.5 Å, and to H within 2.45, 2.2 and 2.25, and H to O within 1.3.", "film's_making": "The film is modelled by 8 cubic, periodic and stoichiometric cells of 168 atoms, with no surface and no hydrogen of their own. A learned potential cooled each from a melt, at 270 K/ps from 1,900 to 700 K, at no pressure. r²SCAN relaxed the cells to zero pressure, though a cube keeps a shear stress of about 1 GPa, and aged them: it put a vacancy (neutral, and +2) or a proton at each O, or a hydride beside each metal atom, relaxed, undid that and relaxed again, and kept any form that was over 0.04 eV lower with no O–O or metal–metal bond. A wider search can still find lower ones. A sputtered or ALD film isn't made so, and its structure may differ.", "known_errors": "At three sites in r²SCAN with a whole hole, a 3×3×3 mesh in place of the four k-points changed the cross-section by 1% on average, and moved the edge and peaks by at most 0.1 eV, though a faint peak can come or go. No larger cell was tried, and no second code has repeated a spectrum.", "lab_check": "Six measured peaks of crystalline β-Ga₂O₃, In₂O₃ and Mg(OH)₂ were compared with our nearest ones. On the scale that we had fixed beforehand, from the highest peaks of ZnO and MgO, r²SCAN's with a whole hole were 1.0 eV off on average, or 30% of the peaks' spacing, which misses our bar of 15%. That matched different peaks of MgO, so after seeing the spectra we set the scale here on ZnO alone. On it the miss is 0.5 eV (15%) with a whole hole in either functional, which is no fresh test. Half a hole does as well on the oxides, but gives no separate first peak in the hydroxide. The heights weren't checked, and we found no measured spectrum of a film like these or of a defect.", "series": "O K edges: oxygen vacancies in amorphous InGaZnO₄ (cooled at 270 K/ps)", "cell": {"name": "cell 7, site 145", "atoms_with_no_defect": "In24 Ga24 Zn24 O96", "side_Å": 12.9, "film's_density_g/cm³": 5.75}, "charge": "+2", "metals_about_the_vacant_site_in_the_perfect_film": "In2GaZn", "atoms_within_4_Å_of_the_defect_or_described_below,_by_their_numbers_in_this_cell,_xyz_in_Å": "the vacant site: 0.00 0.00 0.00; In 6: 1.17 0.36 1.91; O 98: 0.10 1.93 1.24; Zn 63: 1.13 0.90 -2.01; O 157: 0.42 -0.86 -2.40; O 165: -0.26 2.29 -1.35; In 9: -2.15 2.02 -0.36; O 120: 1.37 -2.81 -0.14; O 89: -1.38 -2.54 -1.31; O 109: -3.12 0.20 -0.63; O 124: -0.37 0.24 3.25; Ga 26: 0.53 -2.72 -1.77; O 138: 2.52 -1.15 1.85; Ga 35: 0.44 3.32 0.12; O 74: 3.20 -0.66 -1.09; Ga 31: 2.94 -1.95 0.20; In 10: -2.60 -1.11 -2.18; O 113: -2.46 2.20 1.80; O 95: -1.01 -2.56 2.63; O 103: 2.93 1.92 -1.78", "about_this_form": ["The film doesn't go back once this defect is undone, so its changes include a lasting rearrangement."], "O": "atom 89", "is": "the most changed O within 4 Å", "neighbours_(and_how_many_O_each_metal_has)": "Ga at 1.98 Å (5 O), In at 2.07 Å (4 O), In at 2.08 Å (5 O)", "from_the_defect_Å": 3.18, "in_the_perfect_film": "Ga at 1.84 Å (4 O), In at 2.12 Å (4 O), In at 2.16 Å (5 O)", "moved_from_there_Å": 0.22, "initial-state_shift_in_r²SCAN_eV": 0.06, "of_which_the_change_from_the_perfect_film_eV": -0.41, "absorption_in_the_perfect_film": {"cross-section_in_Mb_at_every_0.5_eV_from_528_eV": {"r²SCAN, whole hole": "0.00 0.00 0.00 0.00 0.00 0.00 0.01 0.09 0.34 0.67 0.88 0.95 1.08 0.92 0.69 0.74 0.83 0.81 0.88 0.87 0.69 0.52 0.46 0.41 0.42 0.44 0.44 0.44 0.40 0.35 0.34 0.34 0.34 0.33 0.33 0.34 0.38 0.40 0.39 0.37 0.36", "r²SCAN, half a hole": "0.00 0.00 0.00 0.00 0.00 0.01 0.04 0.16 0.37 0.62 0.74 0.81 0.98 0.94 0.87 0.94 0.93 0.93 1.09 1.13 0.96 0.74 0.58 0.56 0.59 0.58 0.58 0.54 0.46 0.43 0.41 0.41 0.41 0.38 0.36 0.40 0.43 0.44 0.42 0.40 0.43", "LAK, whole hole": "0.00 0.00 0.00 0.00 0.00 0.00 0.02 0.11 0.37 0.71 0.90 0.97 1.07 0.87 0.70 0.77 0.81 0.76 0.79 0.79 0.63 0.49 0.44 0.39 0.41 0.45 0.45 0.43 0.39 0.34 0.33 0.33 0.33 0.33 0.32 0.33 0.38 0.40 0.38 0.35 0.36"}, "peaks_in_eV_(and_Mb)": {"r²SCAN, whole hole": "534.0 (1.08), 537.2 (0.90), 540.5 (0.44), 546.4 (0.40)", "r²SCAN, half a hole": "534.1 (0.99), 535.7 (0.96), 537.3 (1.14), 540.1 (0.59), 546.5 (0.44)", "LAK, whole hole": "534.0 (1.07), 535.9 (0.82), 537.3 (0.81), 540.6 (0.45), 546.4 (0.40)"}, "edge_eV": {"r²SCAN, whole hole": 531.87, "r²SCAN, half a hole": 531.74, "LAK, whole hole": 531.81}, "mean_energy_eV": {"r²SCAN, whole hole": 538.36, "r²SCAN, half a hole": 538.58, "LAK, whole hole": 538.3}}, "absorption_with_the_defect": {"cross-section_in_Mb_at_every_0.5_eV_from_528_eV": {"r²SCAN, whole hole": "0.00 0.00 0.00 0.00 0.00 0.03 0.13 0.35 0.68 1.01 0.96 0.83 0.79 0.67 0.66 0.66 0.57 0.53 0.49 0.47 0.48 0.49 0.56 0.65 0.65 0.60 0.56 0.47 0.38 0.31 0.31 0.34 0.37 0.38 0.35 0.36 0.43 0.48 0.49 0.47 0.47", "r²SCAN, half a hole": "0.00 0.00 0.00 0.00 0.01 0.06 0.18 0.34 0.63 0.94 1.03 0.99 0.85 0.83 0.86 0.77 0.71 0.66 0.59 0.58 0.55 0.54 0.65 0.76 0.80 0.80 0.73 0.58 0.43 0.38 0.39 0.42 0.43 0.39 0.36 0.42 0.49 0.52 0.53 0.53 0.53", "LAK, whole hole": "0.00 0.00 0.00 0.00 0.01 0.05 0.17 0.40 0.71 0.98 0.92 0.86 0.82 0.66 0.64 0.65 0.55 0.49 0.46 0.44 0.45 0.48 0.54 0.60 0.59 0.56 0.53 0.45 0.36 0.31 0.32 0.34 0.35 0.37 0.35 0.37 0.44 0.48 0.47 0.46 0.47"}, "peaks_in_eV_(and_Mb)": {"r²SCAN, whole hole": "532.6 (1.03), 539.7 (0.67), 544.3 (0.38)", "r²SCAN, half a hole": "533.1 (1.03), 534.9 (0.86), 540.3 (0.81), 543.9 (0.43)", "LAK, whole hole": "532.6 (0.99), 539.7 (0.61)"}, "edge_eV": {"r²SCAN, whole hole": 531.31, "r²SCAN, half a hole": 531.23, "LAK, whole hole": 531.21}, "mean_energy_eV": {"r²SCAN, whole hole": 538.54, "r²SCAN, half a hole": 538.6, "LAK, whole hole": 538.46}}, "change_from_the_perfect_film_eV": {"edge": {"r²SCAN, whole hole": -0.56, "r²SCAN, half a hole": -0.51, "LAK, whole hole": -0.6}, "mean energy": {"r²SCAN, whole hole": 0.17, "r²SCAN, half a hole": 0.02, "LAK, whole hole": 0.16}}, "run_times": ["r²SCAN ground state, with core levels and field gradients, in VASP, 2 runs (167 to 168 atoms): 560 to 680 s each on 16 vCPUs (AMD EPYC, Intel Xeon).", "r²SCAN single point with a core hole, and its absorption at that density, in VASP, 2 runs (167 to 168 atoms): 2,073 to 2,389 s each on 16 vCPUs (AMD EPYC).", "r²SCAN single point with half a core hole, and its absorption at that density, in VASP, 2 runs (167 to 168 atoms): 2,347 to 2,352 s each on 16 vCPUs (AMD EPYC).", "LAK single point with a core hole, and its absorption at that density, in VASP, 2 runs (167 to 168 atoms): 2,342 to 2,414 s each on 16 vCPUs (AMD EPYC, Intel Xeon).", "LAK ground state, with core levels and field gradients, in VASP, 2 runs (167 to 168 atoms): 696 to 944 s each on 16 vCPUs (AMD EPYC, Intel Xeon)."]}